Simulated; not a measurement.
{"formula": "HfRhIr2", "space_group": "P4/mmm", "property": "Bader charges", "method": {"name": "r²SCAN, with Bader's analysis of the density", "program": "our DFT code", "known_error": "In our tests on over 100 crystals, our DFT code's and VASP's mean charges of an element differed by 0.01 e in the median, and by about 0.3 e at most, in perchlorates, where our DFT code's match a calculation with all the electrons."}, "notes": ["A Bader charge is not an oxidation state: in a salt it's usually smaller, and in an alloy it also counts how the atoms share the space.", "Our own script averages the atoms' charges, and gives any maximum of the density on a bond between two like atoms of a non-metal or metalloid to those atoms.", "Electrons between the atoms, as in an electride, count as an atom's unless the density has a maximum there.", "The values leave out spin–orbit coupling."], "values": {"mean_charges_e": {"Hf": 1.87, "Rh": -0.4, "Ir": -0.73}, "mean_basin_volumes_Å3": {"Hf": 11.1, "Rh": 15.1, "Ir": 17.4}}, "structure": {"cell": {"a": 3.925, "c": 3.95}, "sites": [["Hf", "1a", 0, 0, 0], ["Rh", "1c", 0.5, 0.5, 0], ["Ir", "2e", 0, 0.5, 0.5]], "relaxed_in": "r²SCAN", "starting_structure": "a calculated one from the Alexandria database"}, "ground_state": {"method": "r²SCAN", "program": "our DFT code", "energy_above_hull_meV_per_atom": 0, "magnetic_order": "none"}, "run_times": {"this_property": ["Our DFT code, r²SCAN single point with Bader charges (4 atoms, 3,528 k-points): 22 s on 4 vCPUs (AMD EPYC)."]}}